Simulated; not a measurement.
{"step": "Ta(NH2)F* → Ta(NH)F* + H*", "face": "ε-TaN(10-11)", "about": "Part of a network of reactions for the thermal atomic layer deposition of TaN on itself. The slab was cut from the crystal at rev-vdW-DF2's lattice (a = 5.210, c = 2.913 Å), and is 9.2 Å thick, with its lowest 58% of atoms held and N outermost. In rev-vdW-DF2 it had the lowest surface energy of 12 endings with the film's own formula, of 4 low-index faces that aren't polar, each in its smallest cell. In rev-vdW-DF2's tests of this slab with Cl, CO and an adatom, a finer k-mesh than the energies' moved an energy of adsorption by up to 0.02 eV (0.7%), a wider cell (where the site was the same) by 0.006 eV (0.3%), and more held layers by 0.03 eV (1.1%), where the percentages are of those energies' mean size. Vibrations are taken on a rigid slab, so by the reduced mass the stretch of a bond to one of its N, other than H's, can be a quarter or more too low. The film is taken to be this form of the crystal, though it may grow in another, or be amorphous.", "method": "Plane-wave PAW DFT in our DFT code. rev-vdW-DF2 made the structures and vibrations, from starts that learned potentials proposed, and r²SCAN+rVV10, optB88-vdW and RPBE are single points on those structures. optB88-vdW is close kin to rev-vdW-DF2, so their agreement shows little, and RPBE has no dispersion, so it binds large fragments too weakly. A star marks what is adsorbed. Each fragment is alone in its cell on a clean face, where a film that grows is crowded and rough. Energies are electronic, with no zero-point energy unless they say so. The slab is Ta48N48, with its lowest 56 atoms held, in a cell of 1.12 nm² by 25 Å, with a dipole correction. Its k-mesh is 2×2 shifted for structures and 3×3 shifted for energies, which are extrapolated from a Gaussian smearing of 0.2 eV. Each energy had a search for lower electronic states. rev-vdW-DF2's also tested for a magnet, and the other methods have spin only where it found one. Wavenumbers are with the slab held still, so by the reduced mass the stretch of a bond to one of its atoms is too low, by up to about half where that atom is much the lighter. Reactants and products are each at their lowest found, and apart, from runs that aren't among those timed here. Atoms count as bonded within 1.22 times the sum of their covalent radii plus 0.1 Å, and hollows of different stacking aren't told apart.", "search": "The learned potential PET-MAD began 18 scans and 40 guesses with the bonds half made, and refined the lowest, which it also tried at 24 other places. Another learned potential climbed from 32 copies of the lowest tops. DFT tried 4 of the lowest paths, and a lower one may exist. Moves between sites and conformers are taken to be faster than the step. One calculator jumped between all these structures, which is the likely cause of any warning on its trajectory's energy.", "known_errors": ["Against 15 barriers of small molecules on Ru, Rh, Ir and NiAl, derived from measurements (three are those of functionals that match molecular beams, one of them RPBE), the mean absolute error was 0.41 eV (46% of the mean size) in rev-vdW-DF2, 0.50 (55%) in r²SCAN+rVV10, 0.35 (39%) in optB88-vdW and 0.16 (18%) in RPBE. On average rev-vdW-DF2 put the 7 from the gas 0.56 eV (77%) too low, the 5 splittings on the surface 0.29 eV (31%) too low and the 3 recombinations 0.28 eV (22%) too high. In rev-vdW-DF2, 29 differences between them of over 0.2 eV (0.87 on average) were 58% off, and 86% had the right sign. So rev-vdW-DF2 missed our pass mark (0.2 eV and 25%, with differences under 50% off and 85% right in sign). RPBE met it. Trends between faces are barely tested. No measured case had a halogen, a precursor or a large ligand, or was on Mo or a silicide.", "In all 26 whole reactions that were checked against tabulated enthalpies (of metal halides, carbonyls and RuO₄), all four methods put the way from the gaseous precursor to the film too far uphill, by a mean 1.6 to 1.9 eV a molecule (47% to 57% of the mean size). Their spread doesn't show this error, and how it's shared among the steps is unknown.", "A random 162 steps were searched again on PET-MAD alone, about three times as hard and from another seed. In rev-vdW-DF2 its top was over 0.1 eV lower (about 14% of a typical barrier) in 24, and that much higher in 11. Only 10 of the lower ones were converged saddles that lead to the products, and those were at most 0.5 eV lower.", "As a test of the program alone, VASP made r²SCAN+rVV10 single points on the same structures for 1099 steps of smaller fragments without spin. Its barriers differed from our DFT code's by a mean 0.004 eV (0.6% of their mean size), and by at most 0.03."], "outcome": "The top is a saddle that was converged on DFT's forces, with a negative curvature along its mode. DFT relaxations from its two sides gave the structures before and after it. Those could stop at 0.05 eV/Å, so either may be a shelf and no true minimum.", "top_above_the_reactants_eV": {"rev-vdW-DF2": 0.84, "r²SCAN+rVV10": 0.88, "optB88-vdW": 0.88, "RPBE": 0.95, "range": "0.11 eV, 12% of their mean size (0.04 eV without RPBE)"}, "reaction_energy_eV": {"rev-vdW-DF2": -0.92, "r²SCAN+rVV10": -0.98, "optB88-vdW": -0.98, "RPBE": -0.91, "range": "0.07 eV, 7% of their mean size (0.06 eV without RPBE)", "signs": "agree"}, "rates": {"about": "By transition-state theory, at kT/h over the highest in free energy of the top and the two sides, with no tunnelling, diffusion or count of equivalent paths. Where two fragments meet, a constant is per site, and is to be multiplied by both coverages. The adsorbate's atoms vibrate harmonically on a rigid slab, with imaginary modes and those under 50 cm⁻¹ raised to that, which understates the entropy of what is loosely bound.", "°C": [200, 300, 400], "forward": {"rev-vdW-DF2_zero_point_change_to_the_top_eV": -0.19, "rev-vdW-DF2_prefactor_over_the_top_at_300_°C_per_s": "7.7e+12", "log10_rate_constant_per_s": {"rev-vdW-DF2": [5.9, 7.2, 8.1], "r²SCAN+rVV10": [5.5, 6.8, 7.8], "optB88-vdW": [5.5, 6.9, 7.8], "RPBE": [4.8, 6.3, 7.3], "range": [1.1, 0.9, 0.8], "range_without_RPBE": [0.4, 0.4, 0.3]}}, "backward": {"rev-vdW-DF2_zero_point_change_to_the_top_eV": -0.07, "rev-vdW-DF2_prefactor_over_the_top_at_300_°C_per_s": "1.1e+13", "log10_rate_constant_per_s": {"rev-vdW-DF2": [-5.0, -1.8, 0.5], "r²SCAN+rVV10": [-6.1, -2.7, -0.3], "optB88-vdW": [-6.1, -2.7, -0.3], "RPBE": [-6.0, -2.6, -0.2], "range": [1.1, 0.9, 0.8], "range_without_RPBE": [1.1, 0.9, 0.8]}}}, "in_rev-vdW-DF2": {"apart": {"Ta(NH2)F*": "Ta to 2 N and 4 Ta; N to 1 Ta", "Ta(NH)F*": "Ta to 1 N and 4 Ta; N to 2 Ta", "H*": "H to 2 Ta"}, "along_the_path": {"before": {"eV_against_the_top_on_the_structures_mesh": -0.86, "parting_N3–H5_Å": 1.03, "bonded": "Ta to 2 N and 4 Ta; N to 1 Ta"}, "top": {"eV_against_the_top_on_the_structures_mesh": 0.0, "parting_N3–H5_Å": 1.43, "bonded": "Ta to 2 N and 4 Ta; N to 1 Ta; H to 2 Ta"}, "after": {"eV_against_the_top_on_the_structures_mesh": -0.87, "parting_N3–H5_Å": 2.54, "bonded": "Ta to 2 N and 4 Ta; N to 1 Ta; H to 3 Ta"}}, "at_the_top": {"bonds_to_the_slab_Å": {"Ta1–N(s)": [2.06, 2.17], "Ta1–Ta(s)": [2.84, 3.05, 3.17, 3.42], "N3–Ta(s)": [2.15], "H5–Ta(s)": [2.12, 2.25]}, "own_bonds_Å": {"Ta1–F2": 1.9, "Ta1–N3": 2.01, "N3–H4": 1.02}, "bader_charge_e": 0.07, "bader_charges_e": {"Ta1": 1.77, "F2": -0.68, "N3": -1.29, "H4": 0.39, "H5": -0.12}, "work_function_eV": {"clean": 4.28, "with_it": 4.47}, "d_band_centre_of_the_bonded_atoms_when_clean_eV": 0.95, "largest_move_of_a_slab_atom_Å": 0.1, "wavenumbers_cm-1": "1320i 54 103 117 139 164 227 467 607 621 659 747 911 1142 3406", "structure_Å": "Ta1 0.00 0.00 1.10; F2 -0.59 -0.26 2.88; N3 1.78 0.90 1.37; H4 2.37 1.05 2.19; H5 2.08 1.98 0.48; Ta(s) -1.54 0.19 -1.28; Ta(s) 0.45 -2.46 -0.85; Ta(s) 0.44 2.77 -0.85; N(s) 0.51 0.71 -0.88; Ta(s) 2.60 0.17 -0.48; N(s) -1.09 -1.42 0.08"}}, "run_times": ["a search for a fragment's poses with the learned potential PET-MAD (101 atoms): 703 s on 16 vCPUs (Intel Xeon).", "a search for a step's saddles with the learned potential PET-MAD (101 atoms): 916 s on 16 vCPUs (AMD EPYC).", "rev-vdW-DF2 search for a saddle and its ends in our DFT code, with the learned potential PET-MAD choosing the steps, 2 runs (101 atoms): 1,501 to 2,592 s each on 16 vCPUs (AMD EPYC, Intel Xeon).", "rev-vdW-DF2 relaxation of a slab in our DFT code (96 atoms): 72 s on 16 vCPUs (AMD EPYC).", "rev-vdW-DF2 single point on a slab in our DFT code, with a search for lower electronic states, 3 runs (96 to 101 atoms): 51 to 1,841 s each on 16 vCPUs (Intel Xeon).", "r²SCAN+rVV10 single point on a slab in our DFT code, with a search for lower electronic states, 2 runs (96 to 101 atoms): 514 to 549 s each on 16 vCPUs (AMD EPYC, Intel Xeon).", "optB88-vdW single point on a slab in our DFT code, with a search for lower electronic states, 2 runs (96 to 101 atoms): 78 to 104 s each on 16 vCPUs (AMD EPYC).", "RPBE single point on a slab in our DFT code, with a search for lower electronic states, 2 runs (96 to 101 atoms): 153 to 169 s each on 16 vCPUs (Intel Xeon).", "searches for saddles and their ends with a learned potential, and not DFT (101 atoms): 30 s on one shared H100.", "rev-vdW-DF2 force constants of an adsorbate by finite differences in our DFT code (101 atoms): 744 s on 16 vCPUs (AMD EPYC)."]}